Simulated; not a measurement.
{"formula": "Ni2NbSn", "space_group": "Fm-3m", "property": "the elastic constants, and the bulk, shear and Young's moduli, in HSE06", "method": {"name": "small strains in HSE06, starting from the crystal as relaxed in HSE06", "program": "dft", "run_in": "HSE06", "as_run": ["The DFT code strained the relaxed crystal in HSE06. Its stresses are corrected for a coarse k-mesh by runs of r²SCAN. r²SCAN has next to no gap there, so that correction is rough."], "in_general": "The crystal is relaxed in HSE06, with D3 dispersion if its ground state is in HSE06+D3 or has layers, chains or molecules, and strained slightly along each independent direction, in its magnetic order. Each cell's atoms are relaxed on a coarse k-mesh, and r²SCAN's change of stress on a fine one corrects for that, except in magnetic, correlated or nearly gapless insulators. The moduli are Hill's means at 0 K. The DFT code relaxes the crystal and each strained cell's atoms, and gives the stresses. Our own scripts combine them and fit the constants.", "caveats": ["Those differ slightly, which adds to the error of any difference between the runs, and can by itself fail a check."]}, "caution": "Some of these results are doubtful; see the notes after them.", "structure": {"cell": {"a": 6.132}, "sites": [["Ni", "8c", 0.25, 0.25, 0.25], ["Nb", "4a", 0, 0, 0], ["Sn", "4b", 0.5, 0.5, 0.5]], "relaxed_in": "HSE06", "starting_structure": "a measured one from the Crystallography Open Database"}, "values": {"bulk_modulus_in_HSE06_in_GPa": 192, "shear_modulus_in_HSE06_in_GPa": 58, "Young's_modulus_in_HSE06_in_GPa": 159}, "notes_on_the_results": {"notes": ["The DFT code strained the relaxed crystal in HSE06. Its stresses are corrected for a coarse k-mesh by runs of r²SCAN. r²SCAN has next to no gap there, so that correction is rough.", "Elastic constants in GPa (atoms relaxed under strains of about 2%): C₁₁ = 229, C₁₂ = 174, C₄₄ = 96.3.", "A polycrystal, by Hill's mean: bulk modulus 192 GPa, shear modulus 58.4 GPa, Young's modulus 159 GPa, Poisson's ratio 0.36. The crystal is so anisotropic that the mean is only a rough guide, since Reuss's and Voigt's bounds put the shear modulus between 48.0 and 68.8 GPa.", "With 512 k-points on the coarse mesh in place of 343, the bulk and shear moduli are 192 and 59.8 GPa, and single strains' stiffnesses move by up to 7%.", "Held at the hybrid's lattice and not its own, and with its atoms relaxed, r²SCAN gives a bulk modulus of 197 GPa and a shear modulus of 48.3 GPa."], "on_the_method": {"caveats": ["With 512 k-points on the coarse mesh in place of 343, the bulk and shear moduli are 192 and 59.8 GPa, and single strains' stiffnesses move by up to 7%."]}}, "run_times": {"this_calculation": ["r²SCAN relaxation in a fixed cell for the elastic constants (4 atoms, 17×17×17 k-mesh, 1 step): 18 s on 4 vCPUs (Intel Xeon).", "r²SCAN relaxation in a fixed cell for the elastic constants, 2 runs (4 atoms, 17×17×17 k-mesh): 12 s (1 step) and 46 s (3 steps) on 16 vCPUs.", "HSE06 relaxation in a fixed cell for the elastic constants, 2 runs (4 atoms, 7×7×7 k-mesh, 3 steps): 79 s to 1.7 min each on 16 vCPUs (AMD EPYC).", "r²SCAN single point for the elastic constants, 4 runs (4 atoms): from 5 s (8×8×8 k-mesh) to 7 s (7×7×7 k-mesh) on 4 vCPUs (Intel Xeon), summing to 23 s.", "r²SCAN single point for the elastic constants, 2 runs (4 atoms, 17×17×17 k-mesh): 46 to 50 s each on 4 vCPUs (Intel Xeon).", "HSE06 single point for the elastic constants, 2 runs (4 atoms, 8×8×8 k-mesh): 37 to 60 s each on 16 vCPUs.", "Together these used 99 vCPU-minutes."]}}